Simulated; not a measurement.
{"material": "amorphous Si₅₇Mg₄₃ oxynitride with 27% N", "family": "silicate glasses and oxynitrides", "design": {"base": "Si", "second": "Mg", "second_percent": 43, "third": null, "third_percent": 0, "fourth": null, "fourth_percent": 0, "nitrogen": 27}, "nominal_atomic_percent": {"Mg": 18.04, "N": 15.67, "O": 42.37, "Si": 23.92}, "method": "One cell of this glass, which learned potentials quenched from the melt and DFT then relaxed. One cell's values scatter about the glass's. Springs kept the hot anions from pairing. So fast a quench leaves more disorder than a real glass has, and the composition may really crystallise or unmix. VASP then calculated the cells in r²SCAN+rVV10 at one k-point, without spin. A cell counts as relaxed if no force is over 0.15 eV/Å. A learned potential proposes how the ions follow a strain or a field, and directions in which it slides are pinned. That can leave one cell's modulus a fifth too high. The moduli are Voigt's averages, an upper bound. Neighbours are counted within 1.32 times the cation's usual distance to its three nearest anions, and their means are over the cations. The mean bond length averages each kind of bond's median. The formation energy is from the elements' crystals and molecules, whose runs had their own cutoff and k-meshes, with no correction. The electrons' responses are plain r²SCAN's. The spectrum is of independent electrons on a finer mesh, with the empty bands raised by HSE06's shift. Tauc's line is fitted where α is 30,000 to 200,000 per cm, and no gap is given where it ends well below the cells' lowest transitions. The index is at 633 nm, from ε∞ in a finite field, with that spectrum's dispersion.", "check_against_measurements": {"summary": "Against measurements on dense films and bulk glasses of oxides and oxynitrides, this method's mean error, and its root-mean-square error in a change, were: density 1% low and 5% (45 cases); Young's modulus 18% low and 21% (29 cases); index 1% high and 3% (34 cases); dielectric constant κ 3% low and 37% (76 cases); Tauc gap 13% low and 23% (31 cases, and 1 with no value). Over amorphous materials of all sorts, they were 1% high and 2% for 50 bond lengths, and 1% high and 13% for 53 coordination numbers. No formation energy or thermal conductivity was compared.", "properties": {"density": {"bar": "met", "least_change_taken_as_resolved": "12%"}, "Young's modulus": {"bar": "missed, with an error in a change of 21% (23% among films), against a bar of 11% and 64% for predicting no change", "least_change_taken_as_resolved": "26%"}, "refractive index": {"bar": "missed, with an error in a change of 4.1% among films, against a bar of 3.5% and 19% for predicting no change", "least_change_taken_as_resolved": "7%"}, "dielectric constant κ": {"bar": "missed, with an error in a change of 37% (45% among films), against a bar of 15% and 90% for predicting no change", "least_change_taken_as_resolved": "45%"}, "Tauc gap": {"bar": "missed, with an error in a change of 23%, against a bar of 9% and 39% for predicting no change", "least_change_taken_as_resolved": "26%"}, "mean bond length": {"bar": "missed, with an error in a change of 2.7% among films, against a bar of 2% and 22% for predicting no change", "least_change_taken_as_resolved": "4%"}, "mean coordination number": {"bar": "missed, with an error in a change of 13% (15% among films), against a bar of 10% and 69% for predicting no change", "least_change_taken_as_resolved": "17%"}}}, "atoms_in_the_cell": {"Mg": 19, "N": 16, "O": 45, "Si": 25}, "density_g_per_cm3": 2.894, "youngs_modulus_gpa": 121.03, "mean_coordination": 4.409, "mean_bond_length_angstrom": 1.871, "formation_energy_ev_per_atom": -2.477, "static_dielectric_constant": 8.628, "refractive_index": 1.71, "tauc_gap_ev": 5.64, "bulk_modulus_gpa": 91.576, "shear_modulus_gpa": 47.287, "electronic_dielectric_constant": 2.872, "hse06_gap_between_levels_at_gamma_ev": 4.674, "failures": [], "structure_from_the_learned_potential": {"cubic_cell_side_angstrom": 10.677, "positions_angstrom": {"Mg": [[2.383, 3.472, 8.338], [4.137, 2.046, 3.504], [8.14, 5.518, 9.019], [5.771, 0.475, 0.094], [2.324, 9.844, 1.658], [4.623, 6.894, 5.207], [6.71, 1.571, 4.631], [5.008, 8.613, 8.267], [8.964, 4.906, 1.413], [4.793, 3.851, 6.487], [7.1, 6.511, 6.367], [10.621, 6.311, 7.571], [0.586, 2.007, 0.698], [2.203, 7.535, 9.563], [2.297, 1.125, 6.365], [6.195, 3.246, 9.529], [7.44, 7.541, 3.625], [10.63, 8.391, 4.073], [2.624, 4.525, 1.438]], "N": [[7.053, 8.413, 7.043], [6.819, 3.354, 5.827], [8.691, 5.346, 6.593], [5.869, 8.623, 4.5], [8.855, 9.079, 2.972], [6.187, 5.558, 9.586], [8.371, 1.34, 3.237], [2.073, 1.519, 9.23], [5.82, 3.345, 3.424], [0.233, 2.574, 4.096], [4.597, 4.392, 0.951], [9.421, 2.85, 1.555], [6.595, 2.331, 0.903], [0.159, 0.791, 7.264], [8.649, 4.287, 3.857], [0.391, 5.039, 5.354]], "O": [[9.529, 2.932, 6.295], [10.269, 10.362, 4.713], [4.006, 7.008, 8.952], [5.778, 1.435, 8.934], [9.555, 5.064, 10.241], [2.594, 2.969, 2.661], [9.748, 8.914, 6.731], [6.54, 5.892, 4.494], [1.52, 5.821, 2.964], [4.173, 4.24, 8.373], [7.737, 10.463, 5.163], [1.028, 8.434, 2.409], [4.107, 1.954, 6.84], [8.16, 0.368, 0.543], [9.801, 8.995, 0.301], [7.635, 7.7, 1.127], [10.496, 2.899, 9.02], [9.032, 7.227, 8.532], [3.259, 5.404, 5.028], [5.373, 5.871, 6.928], [6.946, 5.019, 1.471], [1.074, 5.088, 8.669], [1.428, 7.605, 7.711], [1.646, 3.013, 6.534], [5.213, 7.123, 1.048], [5.975, 9.576, 1.881], [1.17, 0.821, 2.136], [1.594, 9.703, 6.114], [3.603, 9.251, 2.983], [3.918, 10.402, 8.406], [1.175, 3.84, 0.331], [9.22, 6.946, 4.474], [10.426, 0.647, 10.051], [9.961, 6.774, 1.73], [2.179, 9.447, 10.206], [3.769, 8.185, 6.458], [5.982, 9.134, 10.03], [5.713, 10.646, 6.595], [5.321, 0.541, 3.755], [2.577, 1.218, 4.446], [8.536, 9.887, 8.843], [3.841, 0.462, 0.41], [1.526, 7.404, 5.078], [7.764, 3.598, 8.391], [1.811, 6.553, 0.548]], "Si": [[5.078, 9.669, 3.32], [6.896, 4.267, 4.354], [0.331, 3.303, 5.681], [8.555, 8.593, 7.842], [6.552, 9.472, 5.814], [0.992, 6.947, 1.838], [8.091, 1.749, 1.465], [5.894, 3.626, 1.758], [9.41, 5.444, 5.022], [2.944, 0.15, 9.779], [4.866, 5.725, 8.502], [6.16, 8.412, 0.759], [2.183, 8.201, 6.429], [1.768, 5.807, 4.62], [0.459, 1.414, 8.735], [0.009, 10.182, 6.331], [9.133, 8.242, 1.551], [9.214, 10.293, 10.231], [9.432, 2.787, 3.282], [8.179, 3.702, 6.849], [8.816, 10.47, 3.894], [1.604, 1.845, 3.33], [5.655, 5.644, 0.515], [0.216, 4.301, 9.792], [4.93, 0.871, 7.706]]}}, "structure_relaxed_by_dft": {"cubic_cell_side_angstrom": 10.655, "positions_angstrom": {"Mg": [[2.37, 3.468, 8.32], [4.119, 2.047, 3.632], [8.114, 5.533, 9.067], [5.743, 0.473, 0.071], [2.337, 9.846, 1.603], [4.625, 6.9, 5.192], [6.701, 1.541, 4.712], [4.994, 8.58, 8.254], [8.921, 4.901, 1.447], [4.767, 3.885, 6.447], [7.083, 6.501, 6.373], [10.565, 6.297, 7.563], [0.487, 2.003, 0.729], [2.186, 7.501, 9.531], [2.292, 1.112, 6.43], [6.197, 3.248, 9.524], [7.44, 7.526, 3.623], [10.637, 8.378, 4.026], [2.609, 4.477, 1.467]], "N": [[7.006, 8.41, 7.045], [6.819, 3.371, 5.838], [8.699, 5.37, 6.575], [5.86, 8.612, 4.481], [8.846, 9.058, 2.934], [6.152, 5.545, 9.597], [8.341, 1.325, 3.24], [2.09, 1.457, 9.001], [5.797, 3.329, 3.452], [0.226, 2.551, 4.091], [4.567, 4.389, 0.983], [9.37, 2.847, 1.558], [6.552, 2.313, 0.918], [0.015, 0.814, 7.22], [8.633, 4.287, 3.845], [0.406, 5.024, 5.323]], "O": [[9.514, 2.962, 6.289], [10.275, 10.313, 4.682], [3.989, 6.995, 8.947], [5.788, 1.458, 8.898], [9.536, 5.055, 10.262], [2.61, 2.946, 2.719], [9.712, 8.863, 6.707], [6.533, 5.89, 4.493], [1.54, 5.81, 2.951], [4.153, 4.227, 8.359], [7.77, 10.398, 5.155], [1.046, 8.421, 2.358], [4.136, 1.977, 6.768], [8.161, 0.371, 0.533], [9.791, 8.953, 0.27], [7.623, 7.673, 1.095], [10.459, 2.868, 9.054], [8.982, 7.224, 8.545], [3.271, 5.398, 5.029], [5.36, 5.867, 6.929], [6.918, 4.997, 1.49], [1.042, 5.057, 8.643], [1.417, 7.553, 7.688], [1.648, 2.999, 6.525], [5.192, 7.123, 1.081], [5.982, 9.578, 1.869], [1.16, 0.819, 2.123], [1.58, 9.698, 6.172], [3.602, 9.247, 2.937], [3.975, 10.378, 8.331], [1.185, 3.787, 0.339], [9.232, 6.942, 4.437], [10.455, 0.617, 10.035], [9.95, 6.746, 1.728], [2.185, 9.415, 10.115], [3.767, 8.178, 6.45], [5.962, 9.117, 10.001], [5.786, 0.064, 6.519], [5.323, 0.549, 3.763], [2.536, 1.159, 4.487], [8.517, 9.887, 8.816], [3.808, 0.481, 0.34], [1.538, 7.407, 5.052], [7.761, 3.64, 8.397], [1.803, 6.499, 0.516]], "Si": [[5.074, 9.662, 3.306], [6.884, 4.262, 4.352], [0.338, 3.291, 5.665], [8.517, 8.585, 7.83], [6.549, 9.458, 5.792], [1.007, 6.922, 1.811], [8.048, 1.736, 1.476], [5.85, 3.607, 1.783], [9.405, 5.441, 5.0], [2.944, 0.138, 9.67], [4.846, 5.71, 8.501], [6.148, 8.399, 0.757], [2.176, 8.188, 6.425], [1.776, 5.799, 4.611], [0.431, 1.396, 8.678], [10.63, 10.158, 6.317], [9.124, 8.209, 1.526], [9.213, 10.269, 10.201], [9.404, 2.775, 3.285], [8.175, 3.733, 6.853], [8.815, 10.435, 3.868], [1.602, 1.807, 3.347], [5.62, 5.636, 0.547], [0.21, 4.285, 9.796], [4.962, 0.902, 7.649]]}}, "run_times": ["melt and quench on the learned potential PET-MAD-S 1.6 (with VASP's single points, to correct its pressure), 6 runs (100 to 105 atoms): 5,631 to 5,945 s each on 4 vCPUs (AMD EPYC).", "r²SCAN+rVV10 relaxation in VASP, 6 runs (100 to 105 atoms): 219 to 577 s each on 16 vCPUs (AMD EPYC).", "r²SCAN response to a field in VASP, 4 runs (100 to 105 atoms): 752 to 1,013 s each on 16 vCPUs (AMD EPYC).", "r²SCAN+rVV10 force constants in VASP, 4 runs (100 to 105 atoms): 408 to 471 s each on 16 vCPUs (AMD EPYC).", "r²SCAN+rVV10 elastic constants in VASP, 6 runs (100 to 105 atoms): 561 to 1,018 s each on 16 vCPUs (AMD EPYC, Intel Xeon).", "HSE06 levels in VASP, 4 runs (100 to 105 atoms): 78 to 95 s each on 16 vCPUs (AMD EPYC, Intel Xeon).", "r²SCAN optical spectrum in VASP, 4 runs (100 to 105 atoms): 375 to 536 s each on 16 vCPUs (AMD EPYC)."]}